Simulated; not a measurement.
{"formula": "Rh2CuInB", "space_group": "P4/mmm", "property": "plasma frequency and Fermi velocity", "method": {"name": "r²SCAN", "program": "The DFT code and BoltzTraP2 26.3.1", "known_error": "In our tests on 28 metals, its plasma frequencies missed the measured ones by 13% in the median and were mostly too high, most of all in the magnets Fe and FeSn, at 1.7 and 2.6 times the measured."}, "notes": ["BoltzTraP2 interpolated the bands from 270 irreducible k-points. The sums over the Fermi surface are at 300 K, without spin–orbit coupling. The plasma frequency is Drude's, unscreened. All electrons are taken to have one mean free path λ, which isn't calculated. Correlations that make electrons heavier are left out."], "structure": {"cell": {"a": 4.102, "c": 4.009}, "sites": [["Rh", "2e", 0, 0.5, 0.5], ["Cu", "1a", 0, 0, 0], ["In", "1c", 0.5, 0.5, 0], ["B", "1b", 0, 0, 0.5]], "relaxed_in": "r²SCAN", "starting_structure": "a calculated one from the Alexandria database"}, "values": {"plasma_frequency_eV": 4.66, "rms_fermi_velocity_1e5_m_per_s": 6.91, "resistivity_times_mean_free_path_1e-16_ohm_m2": 15.8, "lowest_plasma_frequency_eV": 4.0, "highest_plasma_frequency_eV": 5.77, "resistivity_times_mean_free_path_along_best_axis_1e-16_ohm_m2": 10.4, "resistivity_times_mean_free_path_along_worst_axis_1e-16_ohm_m2": 21.5}, "ground_state": {"method": "r²SCAN", "program": "dft", "energy_above_hull_meV_per_atom": 59, "magnetic_order": "none"}, "notes_on_the_results": {"notes": ["The plasma frequency is 4.00 eV in the ab plane and 5.77 along c, with a root mean square of 4.66. On their own k-mesh, these sums have 0.23 states per eV and atom at the Fermi level.", "The resistivity times λ is 21.5 × 10⁻¹⁶ Ω m² in the ab plane and 10.4 along c, with a harmonic mean of 15.8."]}, "run_times": {"this_property": ["r²SCAN single point with band energies, 3 runs (5 atoms, 640 k-points): from 10 s (bands at 115 k-points) to 12 s (bands at 270 k-points) on 4 vCPUs (AMD EPYC), summing to 33 s.", "BoltzTraP2, band interpolation and Boltzmann transport, 2 runs (5 atoms, 3 bands): 5 s (270 irreducible k-points) and 6 s (115 irreducible k-points) on 4 vCPUs (AMD EPYC).", "Together these used 2.9 vCPU-minutes."]}}